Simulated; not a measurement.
{"formula": "Ac2GeF8", "space_group": "C2", "property": "relaxed structure and formation energy", "method": {"name": "r²SCAN", "program": "dft", "known_error": "On oxides and halides in our tests, it missed measured formation enthalpies by 0.07 eV per atom and volumes by 1% on average."}, "notes": ["The values with spin–orbit coupling rest on a further run, with no atom moved. All the others leave it out.", "The hull is built from a list of measured and predicted phases of these elements, in the same method. Most of those were relaxed by a learned potential and then loosely by DFT, which in a few left the potential's cell as it was.", "A label such as F1 counts that element's sites, in the structure's order.", "The formation energy is relative to fcc Ac, diamond Ge and F₂ molecules.", "Our list of phases has no other structure of this formula, so none was compared.", "Actinium has no stable isotope, so this crystal is radioactive.", "The gap of a halide in r²SCAN is typically 25 to 35% too narrow, by our tests."], "structure": {"cell": {"a": 15.339, "b": 4.123, "c": 5.759, "beta": 112.1}, "sites": [["Ac", "4c", 0.1703, 0, 0.6655], ["Ge", "2a", 0, 0.6075, 0], ["F", "4c", 0.0263, 0.9494, 0.2455], ["F", "4c", 0.0959, 0.4993, 0.7618], ["F", "4c", 0.1751, 0.4977, 0.3941], ["F", "4c", 0.2174, 0.9953, 0.1216]], "relaxed_in": "r²SCAN", "before_relaxation": {"source": "a calculated one from the Alexandria database", "space_group": "C2", "cell": {"a": 15.971, "b": 4.1, "c": 5.789, "beta": 110.89}, "sites": [["Ac", "4c", 0.1723, 0, 0.6674], ["Ge", "2a", 0, 0.5984, 0], ["F", "4c", 0.0373, 0.9475, 0.2498], ["F", "4c", 0.0949, 0.5048, 0.766], ["F", "4c", 0.1799, 0.4948, 0.4016], ["F", "4c", 0.2227, 0.9983, 0.1205]]}}, "values": {"formation_energy_eV_per_atom": -3.834, "energy_above_hull_meV_per_atom": 104, "cohesive_energy_eV_per_atom": 5.47, "band_gap_eV": 4.87, "gap_is_direct": false, "least_direct_gap_eV": 5.23, "density_g_per_cm3": 6.68, "volume_Å3_per_atom": 15.34, "magnetic_order": "none", "formation_energy_with_spin_orbit_eV_per_atom": -3.83, "band_gap_with_spin_orbit_eV": 4.85, "least_direct_gap_with_spin_orbit_eV": 5.21, "dimensions_of_bonding": 3, "is_polar": true, "nearest_neighbours_Å": {"Ge–F": 1.93, "Ac–F": 2.45}, "neighbours": {"Ac": "9 F at 2.45 to 2.69 Å [1 more F at 3.25 Å]", "Ge": "4 F (2 at 1.93 and 2 at 2.40 Å, the nearest two 86° apart) [GeF₄, with angles of 74, 86, 123 and 159°; 2 more F at 2.82 Å]", "F1": "1 Ge at 1.93 Å and 1 Ac at 2.60 Å", "F2": "1 Ge at 2.40 Å and 2 Ac at 2.52 Å", "F3": "3 Ac (1 at 2.52, 1 at 2.60 and 1 at 2.61 Å)", "F4": "3 Ac (1 at 2.45, 1 at 2.66 and 1 at 2.69 Å)"}, "lowest_mixture_of_other_formulas": [{"formula": "AcF3", "space_group": "P6_3cm", "share_of_atoms": 0.545, "formation_energy_eV_per_atom": -4.577, "structure_is_by_analogy": true}, {"formula": "AcGeF7", "space_group": "P2_1/m", "share_of_atoms": 0.409, "formation_energy_eV_per_atom": -3.523, "structure_is_by_analogy": true}, {"formula": "Ge", "share_of_atoms": 0.045}], "energy_above_that_mixture_meV_per_atom": 104}, "notes_on_the_results": {"notes": ["DFT reaches this structure both by itself and after a learned potential has taken the relaxation's first steps. No distortion of lower symmetry was looked for, except any that an order of spins or orbitals brings, so the crystal may be unstable against one.", "Through its 9 F, Ac shares faces with 2 Ac, edges with 4 Ac, and corners with 3 Ge. Through its 4 F, Ge shares corners with 6 Ac.", "No moments survive from a start with parallel spins.", "The band gap is indirect, from the zone-boundary point k = (0.5, 0.5, 0) to the zone-boundary point k = (1, 0, 0). The least direct gap lies at the zone-boundary point k = (0.5, 0.5, −0.5). Here k is in the reciprocal axes of the conventional cell."]}, "run_times": {"relaxation_and_ground_state": ["The learned potential PET-MAD, first guess at the structure, which DFT may not use (11 atoms): 12 s on 4 vCPUs (AMD EPYC).", "r²SCAN single point, 4 runs (11 atoms): from 18 s (48 k-points) to 55 s (60 k-points, spin-polarised) on 4 vCPUs (Intel Xeon), summing to 3.0 min.", "r²SCAN relaxation, 3 runs (11 atoms): from 74 s (36 k-points, 6 steps) to 2.2 min (60 k-points, 8 steps) on 4 vCPUs (Intel Xeon), summing to 5.4 min.", "r²SCAN single point with band energies, 2 runs (11 atoms, 48 k-points): 35 s (bands at 49 k-points) and 55 s (bands at 112 k-points) on 4 vCPUs (Intel Xeon).", "r²SCAN+SOC single point with band energies (11 atoms, 48 k-points, bands at 12 k-points): 32 s on 16 vCPUs (Intel Xeon).", "Together these used 49 vCPU-minutes."]}}